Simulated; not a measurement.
{"formula": "Zr4ON3", "space_group": "Cmmm", "property": "relaxed structure and formation energy", "method": {"name": "r²SCAN", "program": "dft", "known_error": "On compounds other than oxides and halides in our tests, it missed measured formation enthalpies by 0.06 eV per atom and volumes by 1.6% on average. Its competing phases and elements may have used any of our builds. Put on one zero, their energies agreed within 0.13 meV per atom in nine of ten, but about one magnetic run in fifty ended in another state."}, "notes": ["A learned potential took the relaxation's first steps, and DFT finished it. No distortion of lower symmetry was looked for, except any that an order of spins or orbitals brings, so the crystal may be unstable against one.", "The hull is built from a list of measured and predicted phases of these elements, in the same method. Most of those were relaxed by a learned potential and then loosely by DFT, which in a few left the potential's cell as it was.", "In our tests the cohesive energies of 22 transition metals missed by 0.4 eV per atom on average, and a compound carries its elements' errors in proportion.", "The states at the Fermi level are averaged over about 0.1 eV.", "A label such as Zr1 counts that element's sites, in the structure's order.", "The formation energy is relative to ω-Zr (lower in r²SCAN than its usual form), O₂ molecules and N₂ molecules.", "Our list of phases has no other structure of this formula, so none was compared."], "structure": {"cell": {"a": 6.481, "b": 9.189, "c": 3.252}, "sites": [["Zr", "4g", 0.2345, 0, 0], ["Zr", "4j", 0, 0.2413, 0.5], ["O", "2c", 0.5, 0, 0.5], ["N", "2d", 0, 0, 0.5], ["N", "4e", 0.25, 0.25, 0]], "relaxed_in": "r²SCAN", "before_relaxation": {"source": "a calculated one from the Alexandria database", "space_group": "Cmmm", "cell": {"a": 6.522, "b": 9.237, "c": 3.282}, "sites": [["Zr", "4g", 0.2354, 0, 0], ["Zr", "4j", 0, 0.2436, 0.5], ["O", "2c", 0.5, 0, 0.5], ["N", "2d", 0, 0, 0.5], ["N", "4e", 0.25, 0.25, 0]]}}, "values": {"formation_energy_eV_per_atom": -2.113, "energy_above_hull_meV_per_atom": 78, "cohesive_energy_eV_per_atom": 7.11, "band_gap_eV": 0.0, "states_at_fermi_level_per_eV_per_atom": 0.34, "unenhanced_sommerfeld_coefficient_mJ_per_K2_per_mol_of_atoms": 0.8, "density_g_per_cm3": 7.25, "volume_Å3_per_atom": 12.11, "magnetic_order": "none", "dimensions_of_bonding": 3, "is_polar": false, "nearest_neighbours_Å": {"Zr–N": 2.22, "Zr–O": 2.37}, "neighbours": {"Zr1": "4 N (2 at 2.23 and 2 at 2.30 Å) and 2 O at 2.37 Å [ZrN₄O₂ octahedron, angles 87 to 94°]", "Zr2": "5 N (1 at 2.22 and 4 at 2.30 Å) and 1 O at 2.38 Å [ZrN₅O octahedron]", "O": "6 Zr (4 at 2.37 and 2 at 2.38 Å)", "N1": "6 Zr (2 at 2.22 and 4 at 2.23 Å)", "N2": "6 Zr at 2.30 Å"}, "shortest_distances_of_other_pairs_Å": {"Zr–Zr": 3.04}, "lowest_mixture_of_other_formulas": [{"formula": "ZrN", "space_group": "P6_3/mmc", "share_of_atoms": 0.75, "formation_energy_eV_per_atom": -1.953, "structure_is_from": "our own calculations"}, {"formula": "ZrO", "space_group": "P-62m", "share_of_atoms": 0.25, "formation_energy_eV_per_atom": -2.905, "structure_is_by_analogy": true}], "energy_above_that_mixture_meV_per_atom": 78}, "notes_on_the_results": {"notes": ["Through its 2 O and 4 N, Zr1 shares edges with 12 Zr, and corners with 6 Zr (Zr–N/O–Zr 180°). Through its 1 O and 5 N, Zr2 shares edges with 12 Zr, and corners with 6 Zr (Zr–N/O–Zr 180°).", "The ZrN in the mixture lies 16 meV per atom below a measured form, which is in space group Fm-3m (COD 1538058).", "No lower state came from starting with parallel spins."]}, "run_times": {"relaxation_and_ground_state": ["The learned potential PET-MAD, first guess at the structure, which DFT may not use (8 atoms): 9 s on 4 vCPUs (AMD EPYC).", "r²SCAN single point, 5 runs (8 atoms): from 6 s (336 k-points, light settings) to 12 s (960 k-points) on 4 vCPUs (AMD EPYC), summing to 44 s.", "r²SCAN relaxation, 2 runs (8 atoms, 5 steps): 6 s (384 k-points) and 7 s (960 k-points) on 16 vCPUs (AMD EPYC).", "r²SCAN single point with band energies (8 atoms, 432 k-points, bands at 336 k-points): 7 s on 16 vCPUs (AMD EPYC).", "Together these used 8.9 vCPU-minutes."]}}